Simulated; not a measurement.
{"formula": "Ag5SbS4", "space_group": "Cmc2_1", "property": "effective masses", "method": {"name": "r²SCAN without spin–orbit coupling or phonons, as the bare bands' conductivity masses, averaged over each edge's carriers at 300 K", "program": "The DFT code and BoltzTraP2 26.3.1", "known_error": "In our tests against HSE06 with spin–orbit coupling, r²SCAN's mean masses were 8% off for the electrons of 12 semiconductors and 13% off for the holes of nine, which were mostly too light."}, "notes": ["A carrier's mass is the harmonic mean over directions.", "The distance to the next band is the least at one k-point, among the states within 0.1 eV of the edge.", "Spin–orbit coupling on its heavy atoms can change the masses markedly.", "Coordinates of k are in the reciprocal axes of the conventional cell.", "The remaining notes are on the crystal's structure and ground state.", "r²SCAN puts Cu's and Ag's filled d levels too high, so such a compound's gap is typically 0.6 to 1.1 eV too narrow, and can close."], "caution": "Some of these results are doubtful; see the notes after them.", "values": {"electron_mass_mₑ": 0.28, "electron_masses_by_direction_mₑ": {"along c": 0.24, "along a": 0.25, "along b": 0.39}, "electron_density_of_states_mass_mₑ": 0.27, "effective_density_of_conduction_states_at_300_K_per_cm3": 3.5e+18, "conduction_bottom_at": "Γ", "distance_to_the_next_conduction_band_eV": 0.12, "hole_mass_mₑ": 1.3, "hole_masses_by_direction_mₑ": {"along a": 0.64, "along c": 1.8, "along b": 8.8}, "hole_density_of_states_mass_mₑ": 2.6, "effective_density_of_valence_states_at_300_K_per_cm3": 1e+20, "valence_top_at": "Γ", "distance_to_the_next_valence_band_eV": 0.03}, "structure": {"cell": {"a": 7.79, "b": 12.387, "c": 8.811}, "sites": [["Ag", "4a", 0, 0.1426, 0], ["Ag", "8b", 0.1927, 0.0592, 0.3485], ["Ag", "8b", 0.1845, 0.3776, 0.161], ["Sb", "4a", 0, 0.3267, 0.5645], ["S", "4a", 0, 0.0254, 0.6522], ["S", "4a", 0, 0.4843, 0.9713], ["S", "8b", 0.2318, 0.2659, 0.3974]], "relaxed_in": "r²SCAN", "starting_structure": "a measured one from the Crystallography Open Database"}, "ground_state": {"method": "r²SCAN", "program": "dft", "energy_above_hull_meV_per_atom": 8, "magnetic_order": "none"}, "notes_on_the_results": {"notes": ["With spin–orbit coupling the valence top is at a point near k = (0, 0.17, 0), so the holes' masses may differ from these."]}, "run_times": {"this_property": ["r²SCAN single point with band energies, 6 runs (20 atoms, 36 k-points): from 19 s (bands at 32 k-points) to 95 s (bands at 320 k-points) on 16 vCPUs (AMD EPYC), summing to 5.2 min.", "r²SCAN single point with band energies (20 atoms, 36 k-points, bands at 1 k-point): 25 s on 4 vCPUs (AMD EPYC).", "BoltzTraP2, band interpolation and Boltzmann transport (20 atoms, 6 bands, 538 irreducible k-points): 12 s on 4 vCPUs (AMD EPYC).", "Together these used 86 vCPU-minutes."]}}